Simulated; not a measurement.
{"formula": "Ca16Mg12Ga", "space_group": "Cm", "property": "relaxed structure and formation energy", "method": {"name": "r²SCAN", "program": "dft", "known_error": "On alloys and other crystals with few anions or none in our tests, it missed measured formation enthalpies by 0.05 eV per atom and volumes by 1.5% on average. Its competing phases and elements may have used any of our builds. Put on one zero, their energies agreed within 0.13 meV per atom in nine of ten, but about one magnetic run in fifty ended in another state."}, "notes": ["A learned potential took the relaxation's first steps, and DFT finished it. No distortion of lower symmetry was looked for, except any that an order of spins or orbitals brings, so the crystal may be unstable against one.", "The hull is built from a list of measured and predicted phases of these elements, in the same method. Most of those were relaxed by a learned potential and then loosely by DFT, which in a few left the potential's cell as it was.", "The states at the Fermi level are averaged over about 0.1 eV.", "A label such as Ca1 counts that element's sites, in the structure's order.", "The formation energy is relative to fcc Ca, hcp Mg and α-Ga.", "Our list of phases has no other structure of this formula, so none was compared."], "structure": {"cell": {"a": 12.346, "b": 17.06, "c": 10.693, "beta": 123.97}, "sites": [["Ca", "2a", 0, 0, 0], ["Ca", "2a", 0.0172, 0, 0.3537], ["Ca", "2a", 0.2992, 0, 0.0365], ["Ca", "2a", 0.4074, 0, 0.658], ["Ca", "4b", 0.0322, 0.3037, 0.6526], ["Ca", "4b", 0.0538, 0.385, 0.3631], ["Ca", "4b", 0.2077, 0.2057, 0.0222], ["Ca", "4b", 0.3285, 0.3237, 0.3439], ["Ca", "4b", 0.3552, 0.3461, 0.7493], ["Ca", "4b", 0.4446, 0.1483, 0.9326], ["Mg", "2a", 0.6519, 0, 0.1672], ["Mg", "2a", 0.8402, 0, 0.5381], ["Mg", "4b", 0.1044, 0.0945, 0.6967], ["Mg", "4b", 0.1929, 0.1876, 0.5148], ["Mg", "4b", 0.2351, 0.4103, 0.9727], ["Mg", "4b", 0.2591, 0.0951, 0.3156], ["Mg", "4b", 0.5008, 0.3109, 0.1585], ["Ga", "2a", 0.683, 0, 0.6862]], "relaxed_in": "r²SCAN", "before_relaxation": {"source": "a calculated one from the Alexandria database", "space_group": "Cm", "cell": {"a": 12.313, "b": 17.043, "c": 10.668, "beta": 123.85}, "sites": [["Ca", "2a", 0, 0, 0], ["Ca", "2a", 0.0151, 0, 0.3523], ["Ca", "2a", 0.3017, 0, 0.0356], ["Ca", "2a", 0.3978, 0, 0.6613], ["Ca", "4b", 0.03, 0.3058, 0.6535], ["Ca", "4b", 0.0524, 0.3842, 0.3615], ["Ca", "4b", 0.2057, 0.2039, 0.0214], ["Ca", "4b", 0.3284, 0.3234, 0.3445], ["Ca", "4b", 0.3526, 0.3466, 0.7453], ["Ca", "4b", 0.4457, 0.1508, 0.9352], ["Mg", "2a", 0.65, 0, 0.1665], ["Mg", "2a", 0.8369, 0, 0.534], ["Mg", "4b", 0.1031, 0.0944, 0.6965], ["Mg", "4b", 0.1914, 0.1882, 0.5158], ["Mg", "4b", 0.2348, 0.41, 0.9736], ["Mg", "4b", 0.2597, 0.0941, 0.3179], ["Mg", "4b", 0.4995, 0.3121, 0.1579], ["Ga", "2a", 0.6738, 0, 0.6813]]}}, "values": {"formation_energy_eV_per_atom": -0.056, "energy_above_hull_meV_per_atom": 70, "cohesive_energy_eV_per_atom": 2.01, "band_gap_eV": 0.0, "states_at_fermi_level_per_eV_per_atom": 0.78, "unenhanced_sommerfeld_coefficient_mJ_per_K2_per_mol_of_atoms": 1.83, "density_g_per_cm3": 1.78, "volume_Å3_per_atom": 32.2, "magnetic_order": "none", "dimensions_of_bonding": 3, "is_polar": true, "nearest_neighbours_Å": {"Mg–Mg": 3.06, "Mg–Ga": 3.12, "Ca–Ga": 3.2, "Ca–Mg": 3.4, "Ca–Ca": 3.45}, "neighbours": {"Ca1": "1 Ga at 3.45 Å, 4 Ca (2 at 3.45, 1 at 3.49 and 1 at 3.67 Å) and 6 Mg (2 at 3.47, 2 at 3.49 and 2 at 3.64 Å)", "Ca2": "12 Mg at 3.58 to 3.90 Å and 4 Ca (1 at 3.67, 2 at 3.77 and 1 at 4.03 Å)", "Ca3 and Ca10": "5 Mg at 3.44 to 3.81 Å and 7 Ca at 3.49 to 4.05 Å", "Ca4": "1 Ga at 3.24 Å, 6 Mg (2 at 3.45, 2 at 3.85 and 2 at 3.88 Å) and 5 Ca (2 at 3.70, 2 at 3.71 and 1 at 4.03 Å)", "Ca5 and Ca6": "5 Mg at 3.40 to 3.85 Å, 7 Ca at 3.54 to 4.07 Å and 1 Ga at 3.49 to 3.75 Å", "Ca7": "5 Mg at 3.40 to 3.59 Å and 7 Ca at 3.52 to 4.07 Å", "Ca8": "5 Ca at 3.52 to 4.18 Å and 9 Mg at 3.57 to 4.08 Å", "Ca9": "1 Ga at 3.20 Å, 5 Mg at 3.40 to 3.73 Å and 7 Ca at 3.45 to 4.18 Å", "Mg1": "3 Mg (2 at 3.18 and 1 at 3.29 Å) and 8 Ca at 3.47 to 3.78 Å", "Mg2": "1 Ga at 3.12 Å, 3 Mg (2 at 3.15 and 1 at 3.29 Å) and 7 Ca at 3.40 to 3.67 Å", "Mg3": "3 Mg (1 at 3.14, 1 at 3.15 and 1 at 3.22 Å) and 7 Ca at 3.44 to 3.66 Å", "Mg4": "3 Mg (1 at 3.10, 1 at 3.14 and 1 at 3.17 Å) and 9 Ca at 3.46 to 3.88 Å", "Mg5": "3 Mg (1 at 3.06, 1 at 3.18 and 1 at 3.21 Å), 1 Ga at 3.15 Å and 8 Ca at 3.42 to 3.90 Å", "Mg6 and Mg7": "3 Mg at 3.09 to 3.24 Å and 8 Ca at 3.40 to 3.97 Å", "Ga": "3 Mg (1 at 3.12 and 2 at 3.15 Å) and 8 Ca at 3.20 to 3.75 Å"}, "lowest_mixture_of_other_formulas": [{"formula": "CaMg2", "space_group": "P6_3/mmc", "share_of_atoms": 0.621, "formation_energy_eV_per_atom": -0.131, "structure_is_from": "the Materials Project"}, {"formula": "Ca", "share_of_atoms": 0.257}, {"formula": "Ca28Ga11", "space_group": "Imm2", "share_of_atoms": 0.122, "formation_energy_eV_per_atom": -0.362, "structure_is_from": "the Materials Project"}], "energy_above_that_mixture_meV_per_atom": 70}, "notes_on_the_results": {"notes": ["No lower state came from starting with parallel or opposed spins."]}, "run_times": {"relaxation_and_ground_state": ["The learned potential PET-MAD, first guess at the structure, which DFT may not use (29 atoms): 13 s on 4 vCPUs (Intel Xeon).", "r²SCAN single point, 10 runs: from 9 s (29 atoms, 36 k-points, light settings) to 3.1 min (29 atoms, 36 k-points, spin-polarised, light settings) on 16 vCPUs, summing to 14 min.", "r²SCAN relaxation (29 atoms, 45 k-points, 4 steps): 89 s on 16 vCPUs (Intel Xeon).", "r²SCAN single point with band energies (29 atoms, 60 k-points, bands at 94 k-points): 3.5 min on 16 vCPUs (Intel Xeon).", "Together these used 5.0 vCPU-hours."]}}